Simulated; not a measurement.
{"formula": "SrGaGe3", "space_group": "P2_1/m", "property": "electric field gradients and quadrupole couplings", "method": {"name": "r²SCAN", "program": "dft", "known_error": "In our tests on 74 crystals, 83 quadrupole couplings of various elements lay typically 10% from the measured ones, and within 25% four times in five, though small ones can be far off."}, "notes": ["The gradients are for atoms at rest. Vzz is the tensor's principal value of largest size. A coupling is the size of eQVzz/h, for the isotope's tabulated quadrupole moment Q (Stone, IAEA, INDC(NDS)-0833, 2021). A site's number counts its element's sites in the structure's order."], "caution": "Some of these results are doubtful; see the notes after them.", "values": {"sites": {"Sr": {"Vzz_1e21_V_per_m2": -3.96, "asymmetry": 0.83, "isotope": "87Sr", "quadrupole_coupling_size_MHz": 29.2, "highest_NQR_line_MHz": 4.59}, "Ga": {"Vzz_1e21_V_per_m2": -1.51, "asymmetry": 0.03, "Vzz_axis": "towards a neighbouring Ge", "isotope": "69Ga", "quadrupole_coupling_size_MHz": 6.24, "highest_NQR_line_MHz": 3.12}, "Ge1": {"Vzz_1e21_V_per_m2": -5.11, "asymmetry": 0.97, "isotope": "73Ge", "quadrupole_coupling_size_MHz": 24.2, "highest_NQR_line_MHz": 3.71}, "Ge2": {"Vzz_1e21_V_per_m2": 5.26, "asymmetry": 0.64, "isotope": "73Ge", "quadrupole_coupling_size_MHz": 24.9, "highest_NQR_line_MHz": 4.01}}}, "structure": {"cell": {"a": 4.445, "b": 8.439, "c": 6.705, "beta": 107.75}, "sites": [["Sr", "2e", 0.0011, 0.25, 0.5001], ["Ga", "2e", 0.2969, 0.25, 0.0938], ["Ge", "2e", 0.7008, 0.25, 0.8949], ["Ge", "4f", 0.4473, 0.0021, 0.3091]], "relaxed_in": "r²SCAN", "starting_structure": "a calculated one from the Alexandria database"}, "ground_state": {"method": "r²SCAN", "program": "dft", "energy_above_hull_meV_per_atom": 103, "magnetic_order": "none"}, "notes_on_the_results": {"notes": ["By Löwdin's projections, Ga's p orbital along the axis of Vzz holds 0.70 electrons, and the two across it 0.65 each on average. These counts move charge from anions to cations, so they compare only between sites with like neighbours, and to about 0.03 electron. In our tests an imbalance of under 0.2 electron followed the gradient poorly.", "At Sr, Ge1 and Ge2, a coarser mesh of k-points may change the gradient by up to a quarter, or by 0.04 × 10²¹ V/m² where it is small.", "Where the asymmetry is near 1, Vzz's sign and axis say little."]}, "run_times": {"this_property": ["r²SCAN single point with electric field gradients, 2 runs (10 atoms): 16 s (750 k-points) and 30 s (1,638 k-points) on 16 vCPUs (AMD EPYC).", "r²SCAN single point (10 atoms, 352 k-points): 13 s on 16 vCPUs (AMD EPYC).", "Together these used 16 vCPU-minutes."]}}